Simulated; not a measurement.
{"formula": "Cs4Bi2CdCl12", "space_group": "R-3m", "property": "lattice thermal conductivity", "of": {"temperature_K": 600}, "method": {"name": "the phonons' Boltzmann equation with three-phonon, four-phonon and isotope scattering, and wave-like tunnelling between branches, on forces from r²SCAN+rVV10", "program": "The DFT code, phono3py 4.13 and FourPhonon 1.3, with our own scripts for the force constants", "known_error": "In our tests near 300 K, some in PBEsol, crystals that were too anharmonic for this method or had imaginary modes came out at 0.3 to 4 times the measured value."}, "notes": ["The crystal is taken as perfectly ordered, and any mixing of its elements on one kind of site, as in a solid solution, would usually lower the conductivity, and greatly if their masses differ widely.", "An element's sites are numbered in the order in which the structure lists them.", "Wavevectors q are in the reciprocal axes of the conventional cell.", "The vibrations are calculated without spin–orbit coupling, which can shift them with such heavy atoms.", "The remaining notes are on the crystal's structure and ground state.", "Without spin–orbit coupling, the gap in r²SCAN+rVV10 of a compound of Pb, Bi or Po can be far wider than the real one, as it is in PbTe and Bi₂Te₃.", "With spin–orbit coupling a gap in r²SCAN+rVV10 is usually too narrow, so it needn't be nearer the real one than the gap without."], "caution": "Some of these results are doubtful; see the notes after them.", "structure": {"cell": {"a": 7.524, "c": 37.013}, "sites": [["Cs", "6c", 0, 0, 0.1258], ["Cs", "6c", 0, 0, 0.3765], ["Bi", "6c", 0, 0, 0.2454], ["Cd", "3a", 0, 0, 0], ["Cl", "18h", 0.1624, 0.8376, 0.9595], ["Cl", "18h", 0.166, 0.834, 0.2073]], "relaxed_in": "r²SCAN+rVV10", "starting_structure": "a calculated one from the Open Quantum Materials Database"}, "values": {"conductivity_W_per_m_K": null}, "ground_state": {"method": "r²SCAN+rVV10", "program": "dft", "energy_above_hull_meV_per_atom": 0, "magnetic_order": "none"}, "notes_on_the_results": {"notes": ["The conductivity isn't settled, since in displacements as large as thermal motion's at 600 K the cubic forces are 38.1% of the harmonic ones, and we trust force constants of the lattice at rest only up to 30%. The fitted force constants give no imaginary phonon.", "Its phonons' widths are on average 68.5% of their frequencies, counting none as over 100%, where we trust this perturbation theory only up to 8%. Without four-phonon scattering, whose calculated rates are unsure once they are so high, the mean width would be 37.6%. The solution itself came to 0.20 W/(m K), as a mean over directions. That and the figures below may be far off, and count as no values. In our tests, crystals that were too anharmonic mostly came out at 0.4 to 0.9 times their measured conductivities, but CuI at 4 times. The force constants were fitted to the forces in 74 randomly displaced supercells, with Born charges found by perturbation theory with r²SCAN.", "By direction, the solution came to 0.20 W/(m K) in the plane of a and b, and 0.19 along c.", "The heat capacity is 1.29 MJ/(m³ K). In displacements as large as classical thermal motion's, the cubic forces are 38% of the harmonic ones. The strongest bonds set that figure, which says little of a loosely held atom. Over all the modes, most of which carry little heat, the phonons' widths are on average 68.5% of their frequencies, and would be 37.6% without four-phonon scattering. Four-phonon collisions make 54% of the scattering of those that carry the heat.", "Half of the heat is carried by phonons below 69 cm⁻¹, and nine tenths below 251, in a spectrum that reaches 296 and whose widest gap runs from 131 to 174. Half is carried by free paths of over 0.11 nm, in modes that hold 8.3% of the heat capacity. Half is carried by phonons that are faster than 0.93 km/s, and half by those that live longer than 0.12 ps. These medians follow whichever modes still carry the heat, so more scattering can raise them.", "By frequency, in steps of 50 cm⁻¹ from zero, the shares of the heat are 40, 17, 9, 9, 14 and 11%. By branch, counted from the lowest at each wavevector, the first 6 carry 5, 8, 9, 3, 6 and 2%, and the other 51 together 67%.", "These are the 8 modes with the largest shares of the heat on this mesh of 441 wavevectors, each with its number of equivalent wavevectors, its frequency, speed and lifetime, and their joint share: branch 3 at q = (0, 0, 1/3), ×2, 9 cm⁻¹, 2.9 km/s, 1.4 ps, 1.6%; branch 5 at q = (1/7, 1/7, 1/3), ×12, 33 cm⁻¹, 1.8 km/s, 0.19 ps, 0.9%; branch 5 at q = (1/7, 1/7, 0), ×6, 32 cm⁻¹, 2.0 km/s, 0.29 ps, 0.9%; branch 50 at q = (1/7, 1/7, 2/3), ×12, 237 cm⁻¹, 2.2 km/s, 0.13 ps, 0.8%; branch 1 at q = (1/7, 0, 0), ×6, 11 cm⁻¹, 1.4 km/s, 0.29 ps, 0.8%; branch 50 at q = (1/7, 1/7, 1), ×12, 234 cm⁻¹, 2.2 km/s, 0.11 ps, 0.7%; branch 50 at q = (1/7, 0, 1), ×6, 241 cm⁻¹, 2.7 km/s, 0.16 ps, 0.7%; branch 50 at q = (1/7, 1/7, 1/3), ×12, 239 cm⁻¹, 1.9 km/s, 0.16 ps, 0.7%. The modes nearest Γ also stand for the longer waves that the mesh misses, so their shares, and those of the lowest frequencies, depend on the mesh. The four-phonon rates are sampled at random, so the lifetime and share of a mode that is scattered mostly that way can be far off.", "It would be 14% higher without four-phonon scattering, the same with one isotope of each element, and the same by relaxation times, which treat every collision as resisting the flow. Tunnelling between modes gives 92% of it, or 0.18 W/(m K), which is left out of the shares of the heat above. In grains of 100 nm, whose walls scatter every phonon, it is 0.20 W/(m K), or 100% as much. That includes 0.18 W/(m K) of tunnelling, which was calculated again with the walls' scattering added to the modes' widths. Of the heat in those grains, tunnelling aside, half is carried below 69 cm⁻¹ and nine tenths below 251, and the lowest three branches carry 22%. With tunnelling, the conductivity within such a grain is 0.20 W/(m K) along a, 0.20 along b and 0.19 along c. Tunnelling isn't calculated again for the mean values without four-phonon scattering and with one isotope of each element, but is held at 0.18 W/(m K).", "By the fitted force constants, the lowest optical mode at Γ is 10 cm⁻¹, with 97% of its kinetic energy on Cl (81% on Cl1 and 16% on Cl2); and the lowest mode of the waves that double the cell, at q = (0, 0, 3/2), is 16 cm⁻¹, moving the atoms mostly perpendicular to c, with 34% of its kinetic energy on Cs (25% on Cs2), 30% on Bi and 26% on Cl (18% on Cl1). Under 40 cm⁻¹ the fit can be off by tens of cm⁻¹, and can hide a weak instability. A mode can be low because its atoms are heavy, so these shares needn't show which atom is held most loosely.", "At 600 K its phonons are strongly damped. Heat then also shifts their frequencies, which is left out, and can change the value by a third or more.", "In its harmonic spectrum, by frozen waves, a mode at Γ or on the zone's boundary is too soft, beside the calculation's noise, to be sure of its frequency or that it's real."]}, "run_times": {"this_property": ["Drawing of randomly displaced supercells: 2 s on 4 vCPUs (Intel Xeon).", "r²SCAN+rVV10 single point, 76 runs: from 8 s (57 atoms, 2 k-points) to 30 s (95 atoms, 4 k-points) on 16 vCPUs (AMD EPYC), summing to 18 min.", "r²SCAN+rVV10 single point, 2 runs (57 atoms, 1 k-point): 18 to 21 s each on 4 vCPUs (AMD EPYC).", "r²SCAN DFPT permittivity and Born charges with their ground state (19 atoms, 25 k-points, further k-points of its own for the field's response): 31 s on 16 vCPUs (AMD EPYC).", "phono3py and FourPhonon, phonon Boltzmann transport with three-phonon scattering and randomly sampled four-phonon processes, after a fit of force constants to given forces (19 atoms, 441 three-phonon q-points): 6.2 min on 16 vCPUs (AMD EPYC).", "Together these used 6.6 vCPU-hours."]}}